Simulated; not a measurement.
{"material": "amorphous Si₇₇K₂₃ oxide", "nominal_atomic_percent": {"K": 8.66, "O": 62.34, "Si": 29.0}, "how_its_cells_were_made": "The learned potential PET-MAD-S 1.6 cooled 6 melts of about 100 atoms (starting temperature 4000 to 4400 K) at 89 to 98 K/ps, with its pressure corrected to DFT's, to 45% of their starting temperature, and then to 300 K in a few ps. VASP, in r²SCAN+rVV10 without spin, then relaxed each glass's atoms and volume at 0 K. Springs kept the hot anions from pairing. So fast a quench leaves more disorder than a real glass has, and the composition may really crystallise or unmix.", "cells": 6, "density": {"method": "The volume that VASP's r²SCAN+rVV10 gave after the learned potential's quench.", "known_error": "It was 4% from the measured density (root mean square) in 45 oxide glasses and dense films.", "g_per_cm3": 2.24}, "thermal_conductivity": {"method": "Calculated by the harmonic theory of Allen and Feldman, in r²SCAN+rVV10 without spin, by our plane-wave PAW DFT code. That relaxed each cell's atoms again at its volume, to 0.003 eV/Å, and found its force constants by perturbation theory, at 500 eV and Γ. They were interpolated to 4×4×4 wavevectors, with the long-ranged forces of the Born charges. A mode's diffusivity sums its couplings to the others by the heat flux, and we gave that sum's delta function a Gaussian's standard deviation of 1.3 to 1.4 meV, which is four spacings of the lower half of the modes. The modes have Bose–Einstein statistics, and the structure is frozen at every temperature. Anharmonicity, the long free paths of sound waves, any electrons' heat and a film's interfaces are left out.", "known_error": "It usually reads low, and it failed its check on films. For about 55 bulk oxide glasses at room temperature, it gave a median 0.8 of the measured value, and 0.65 to 1.1 for eight in ten. About a quarter of those were measured as diffusivities, which we multiplied by our own heat capacities. For 19 oxide and nitride films the median was 0.8 too, but that range was 0.5 to 1.6, and it predicted the changes between one laboratory's films no better than assuming none. In–Zn and In–Ga–Zn oxides read 0.45 to 0.75, and no oxide of Hf or Zr could be checked. Other temperatures are nearly unchecked, and the cold values can be much lower still, as Si₃N₄'s was at 100 K.", "numerical_tests": "In tests on three to fourteen oxide cells each, other k-points, a higher cutoff or HSE06 moved the value at 300 K by under 2%. Twice the atoms moved Al₂O₃'s by 2%, and SiO₂'s by −1 ± 8%. VASP's force constants, with our own sum, agreed within 3% in two cells.", "cautions": ["Some of these results are doubtful; see the notes after them."], "at_300_k_w_per_m_k": 0.712, "its_standard_error_over_the_cells": 0.03, "by_cell_at_300_k_w_per_m_k": {"1": 0.702, "2": 0.735, "3": 0.815, "4": 0.718, "5": 0.606, "6": 0.697}, "thermal_diffusivity_at_300_k_mm2_per_s": 0.434, "by_temperature_w_per_m_k": {"100 K": 0.379, "150 K": 0.507, "200 K": 0.597, "250 K": 0.663, "300 K": 0.712, "400 K": 0.781, "500 K": 0.825, "600 K": 0.854}, "notes_on_the_results": {"cautions": ["In cells 2, 4 and 6, some interpolated modes away from Γ are imaginary, and are left out."]}}, "minimum_thermal_conductivity": {"method": "Cahill and Pohl's formula, for comparison, with the speeds of sound from Voigt's averages of VASP's r²SCAN+rVV10 elastic constants. For those a learned potential proposed how the ions follow a strain.", "known_error": "For about 75 oxides and nitrides, the value at 300 K was a median 1.0 times the measured one, and 0.7 to 1.6 for eight in ten. Such cells' Young's moduli average about a fifth under the measured ones, so the speeds are probably a tenth low.", "longitudinal_and_transverse_speeds_km_per_s": [4.85, 2.85], "at_300_k_w_per_m_k": 0.85, "at_high_temperature_w_per_m_k": 0.93}, "thermodynamics": {"method": "Our harmonic sums over the same r²SCAN+rVV10 modes of our DFT code, at constant volume.", "known_error": "They weren't checked against measurements. They leave out anharmonicity, expansion, the glass transition and the configurational entropy.", "heat_capacity_j_per_g_k": {"100 K": 0.305, "150 K": 0.444, "200 K": 0.557, "250 K": 0.652, "300 K": 0.731, "400 K": 0.851, "500 K": 0.932, "600 K": 0.987}, "vibrational_entropy_at_300_k_j_per_k_and_mole_of_atoms": 17.0, "zero_point_energy_mev_per_atom": 95.4}, "vibrations": {"method": "Our sums over the same harmonic r²SCAN+rVV10 modes and Allen–Feldman diffusivities of our DFT code, with the cells pooled. A participation ratio is 1 where all atoms share a mode's energy equally.", "known_error": "They weren't checked against measurements. In four cells of various glasses, VASP's wavenumbers agreed within about 5 cm⁻¹ (root mean square). So small a cell describes the lowest band poorly, and overstates a localised mode's participation ratio.", "columns": ["per cent of the modes", "their mean diffusivity in mm²/s", "per cent of the conductivity at 300 K", "their mean participation ratio at Γ", "per cent of the infrared intensity at Γ, by the Born charges of every cell"], "by_wavenumber_per_cm": {"0 to 100": [9.9, 0.645, 23.2, 0.22, 0.6], "100 to 200": [14.0, 0.564, 27.6, 0.34, 1.3], "200 to 300": [11.5, 0.453, 17.0, 0.43, 1.3], "300 to 400": [12.1, 0.389, 13.7, 0.45, 3.7], "400 to 500": [10.9, 0.327, 9.1, 0.44, 11.0], "500 to 600": [5.0, 0.206, 2.2, 0.34, 2.0], "600 to 700": [4.9, 0.277, 2.3, 0.32, 2.7], "700 to 800": [6.5, 0.252, 2.3, 0.28, 6.1], "800 to 900": [4.7, 0.119, 0.6, 0.19, 5.3], "900 to 1000": [4.3, 0.07, 0.2, 0.1, 17.7], "1000 to 1100": [8.1, 0.191, 0.9, 0.21, 33.7], "1100 to 1200": [7.1, 0.246, 0.8, 0.21, 13.1], "1200 to 1300": [0.9, 0.186, 0.1, 0.07, 1.6]}}, "dielectric_response": {"method": "Perturbation theory in r²SCAN+rVV10 by our DFT code, on a shifted 2×2×2 mesh, with the ions' part from the harmonic modes at Γ. One soft mode can dominate that part in a cell, so these are medians over every cell.", "known_error": "These weren't themselves checked against measurements. In 356 oxide cells both constants were a median 2% above those of a method in VASP, whose static constant erred by about 25% against measured oxides. That one was 1.6 to 1.8 times too high for five of nine films with much La or Zr, and only 0.4 to 0.6 of the four highest measured constants, those of Nb₂O₅, SrTa₂O₆, LaLuO₃ and a bismuth borate.", "electronic_dielectric_constant": 2.15, "static_dielectric_constant": 5.25, "mean_born_charges_e": {"K": 1.16, "O": -1.6, "Si": 3.1}}, "run_times": ["r²SCAN+rVV10 relaxation, perturbation theory with a field and Allen–Feldman sums in our DFT code, 6 runs (99 to 102 atoms): 465 to 625 s each on 16 vCPUs (AMD EPYC)."]}